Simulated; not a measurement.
{"formula": "CdSe", "space_group": "P6_3mc", "property": "relaxed structure and formation energy", "method": {"name": "r²SCAN+rVV10", "program": "dft", "known_error": "On compounds with a large volume per atom in our tests, it missed measured formation enthalpies by 0.06 eV per atom and volumes by 1.7% on average. Its competing phases and elements may have used one too. Put on one zero, their energies agreed within 0.13 meV per atom in nine of ten, but about one magnetic run in fifty ended in another state."}, "notes": ["A learned potential took the relaxation's first steps, and DFT finished it. No distortion of lower symmetry was looked for, except any that an order of spins or orbitals brings, so the crystal may be unstable against one.", "The hull is built from a list of measured and predicted phases of these elements, in the same method. Most of those were relaxed by a learned potential and then loosely by DFT, which in a few left the potential's cell as it was.", "A label such as Cd1 counts that element's sites, in the structure's order.", "A crystal with this formula and space group has been made, but this one began from another, predicted structure, and needn't have the same arrangement of atoms.", "The formation energy is relative to hcp Cd and trigonal Se."], "caution": "Some of these results are doubtful; see the notes after them.", "values": {"formation_energy_eV_per_atom": -0.726, "energy_above_hull_meV_per_atom": 0, "cohesive_energy_eV_per_atom": 2.74, "band_gap_eV": 1.05, "gap_is_direct": true, "least_direct_gap_eV": 1.05, "density_g_per_cm3": 5.6, "volume_Å3_per_atom": 28.4, "magnetic_order": "none", "dimensions_of_bonding": 3, "is_polar": true, "nearest_neighbours_Å": {"Cd–Se": 2.64}, "neighbours": {"Cd1": "4 Se at 2.64 Å [CdSe₄ tetrahedron]", "Cd2": "4 Se at 2.64 Å [CdSe₄ tetrahedron]", "Se1": "4 Cd at 2.64 Å", "Se2": "4 Cd at 2.64 Å"}, "lowest_mixture_of_other_formulas": [{"formula": "CdSe2", "space_group": "Pa-3", "share_of_atoms": 0.75, "formation_energy_eV_per_atom": -0.466, "structure_is_from": "the Materials Project"}, {"formula": "Cd", "share_of_atoms": 0.25}], "energy_above_that_mixture_meV_per_atom": -376}, "measured": ["Measured on CdSe (wurtzite, P63mc): band gap 1.73 eV.", "Measured on CdSe (α, P63mc): band gap 1.74 eV (298 K).", "Measured on CdSe (phase not stated): band gap 1.8 eV (300 K, direct; wurtzite or zinc blende not distinguished).", "Measured on CdSe (hexagonal, P63mc): band gap 1.7 eV.", "Measured on CdSe (phase not stated): band gap 1.74 eV (bulk material).", "Measured on CdSe (hexagonal, P63mc): band gap 1.75 eV (293 K).", "Measured on CdSe (hexagonal, P63mc): density 5.67 g/cm³.", "Measured on CdSe (cadmoselite, wurtzite type, P63mc): density 5.66 g/cm³ (X-ray density).", "Measured on CdSe (α (hexagonal), P63mc): formation enthalpy -136 kJ/mol (298 K).", "Measured on CdSe (α, P63mc): formation enthalpy -142.3 kJ/mol, or -0.7374 eV/atom (298.15 K, third law evaluation, transpiration vapour pressure).", "Measured on CdSe (α, P63mc): formation enthalpy -139 kJ/mol, or -0.7203 eV/atom (298.15 K, from vapour pressure at 813-1013 K, Knudsen effusion)."], "structure": {"cell": {"a": 4.316, "c": 14.081}, "sites": [["Cd", "2a", 0, 0, 0], ["Cd", "2b", "1/3", "2/3", 0.2501], ["Se", "2a", 0, 0, 0.1877], ["Se", "2b", "1/3", "2/3", 0.4379]], "relaxed_in": "r²SCAN+rVV10", "before_relaxation": {"source": "a calculated one from the Open Quantum Materials Database", "space_group": "P6_3mc", "cell": {"a": 4.35, "c": 14.229}, "sites": [["Cd", "2a", 0, 0, 0], ["Cd", "2b", "1/3", "2/3", 0.2501], ["Se", "2a", 0, 0, 0.1873], ["Se", "2b", "1/3", "2/3", 0.4375]]}}, "notes_on_the_results": {"notes": ["Through its 4 Se, each Cd shares corners with 12 Cd (Cd–Se–Cd 109 to 110°).", "Another structure of this formula, one from the Materials Project in space group F-43m, is level with the crystal, and has nearly the same volume.", "No moments survive from a start with parallel spins.", "The band gap is direct, at Γ.", "At its size, the gap in r²SCAN+rVV10 is typically 20 to 40% too narrow, by our tests, and can be under half the real one."]}, "run_times": {"relaxation_and_ground_state": ["The learned potential PET-MAD, first guess at the structure, which DFT may not use (8 atoms): 10 s on 4 vCPUs (AMD EPYC).", "r²SCAN+rVV10 single point, 2 runs (8 atoms): 11 s (243 k-points) and 14 s (54 k-points, spin-polarised) on 4 vCPUs (AMD EPYC).", "r²SCAN+rVV10 relaxation (8 atoms, 54 k-points, 4 steps): 12 s on 4 vCPUs (AMD EPYC).", "r²SCAN+rVV10 single point with band energies, 2 runs (8 atoms, 54 k-points): 8 s (bands at 3 k-points) and 13 s (bands at 46 k-points) on 4 vCPUs (AMD EPYC).", "Together these used 4.5 vCPU-minutes."]}}